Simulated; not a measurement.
{"film": "amorphous Ga–Zn oxide (Ga:Zn = 5:1)", "defect": "one N in place of an O", "series": "N atoms in place of O in amorphous Ga–Zn oxide (Ga:Zn = 5:1), from site to site", "method": "Plane-wave PAW DFT in our DFT code, at the one k-point (¼, ¼, ¼) and at the film's own fixed lattice. r²SCAN found the structures, with the middle of a smooth cutoff at 330 eV in the searches and then at 540 eV. HSE06, DD-PBE0 and HISS are single points at those structures, at 510 eV. DD-PBE0 has 1/ε∞ = 0.309 of exact exchange, by the film's calculated ε∞, and HISS is a double range-separated hybrid. An even number of electrons was relaxed without spin, and then tested for a lower magnetic state in r²SCAN, but not in the hybrids. \"HSE06, relaxed\" is no single point, but has each structure converged again in HSE06. At each charge DFT relaxed starting structures about the site. Where a first round of those gave a form of the wanted sort, with an even number of electrons, a learned potential proposed more. The lowest form of that sort was taken, which needn't be the lowest in the cell. Where hops were searched, it then settled, step by step, into any lower minimum that it reaches with its charge kept, either over less than 0.2 eV or, if that minimum is no hop away, by a way no higher than its lowest hop. The film wasn't annealed about it. At −1 it's the ion N³⁻ at the chosen O's site, or within 2.5 Å of it. At 0 that N has one hole, and at +1 it's bonded to a neighbouring O, wherever the two then lie. A lone N with two holes, or one that is bonded to several O, wasn't searched. A single hole counts as trapped if two atoms have at least 0.45 of its spin in r²SCAN, by Hirshfeld's moments. r²SCAN tends to spread a hole, and to distort the film too little about it. It may find none where a hybrid would, and the hybrids' single points may bind one too weakly. That, or a missed form, would make the correlation energy U too low. A formation energy has the Fermi level at the same method's conduction edge, counts N from ½N₂ and O from ½O₂ at rest, and has Kumagai and Oba's correction for a charge's images. A level (q/q′) is the Fermi level at which those charges' lowest forms tie. Unless they say otherwise, levels are counted from the same method's conduction edge in the perfect cell, with its atoms at rest, so a positive one is in the band. The valence edge is that cell's highest filled level, and a level under it means that the holes would rather be in the band. Two charges' forms may lie at different places, and what is calculated from both then includes the energy of that move. The edges are from a 2×2×2 mesh through Γ. Electrons that spread over more than a quarter of the atoms are the band's, and give no value. Atoms' charges and spins, lengths and harmonic wavenumbers are r²SCAN's, the last with all but the defect's own atoms held. A free energy adds the ideal gases, those atoms' modes and an O₂'s spin states, less the chosen O's three modes for each O of the film that those atoms include or replace, and no other change in the film's vibrations or edges. To see whether the glass itself had relaxed, each of r²SCAN's forms was undone and relaxed, which can miss a gain. A form one hop away wasn't, and may include one. It's the end of a hop that was recorded, and others may end lower. In, Ga and Zn count as bonded to O, F or N within 2.65, 2.35 and 2.5 Å, and to Cl within 0.35 more. Two anions are bonded within 2.1 Å, or 2.3 with Cl. A metal's count of O leaves out an added O₂. Its bond to O is broken or made if it passes that length by 0.15 Å on both sides. Coordinates are in Å from the middle of the defect's anions, or from the O that has most of a lone hole, as are a form's distances to the chosen site and to other forms. The film's change leaves out any atom that is added or taken out, with its bonds.", "film's_making": "The film is modelled by 8 cubic, periodic and stoichiometric cells of 174 atoms, with no surface and no hydrogen of their own. A learned potential cooled each from a melt, at 10 K/ps from 1,900 to 700 K, at no pressure. r²SCAN relaxed the cells to zero pressure, though a cube keeps a shear stress of about 1 GPa, and aged them: it put a vacancy (neutral, and +2) or a proton at each O, or a hydride beside each metal atom, relaxed, undid that and relaxed again, and kept any form that was over 0.04 eV lower with no O–O or metal–metal bond. A wider search can still find lower ones. A sputtered or ALD film isn't made so, and its structure may differ.", "known_errors": "At 30 sites of ten such defects in three compositions, r²SCAN's search was repeated with up to twice the starts and other random shakes. Of their 55 forms, 51 kept their energy within 0.05 eV. The other four differed by 0.3 to 0.5 eV (20 to 35% of r²SCAN's mean gap), two each way, so a search can miss a lower form. In cells four times as large, relaxed again in r²SCAN at the lower cutoff and with no new search, 55 formation energies moved by 0.13 eV, and 39 levels by 0.12 (root mean squares; both about 9% of that gap). Those of charged added O, of two holes and of two trapped electrons moved by up to 0.5. At the same structures, 16 r²SCAN levels differed in VASP by 0.04 eV, and 47 formation energies by 0.08 (root mean squares; 3 and 6% of that gap). From each method's conduction edge, 27 two-electron levels of added O, and of N, F or Cl in an O's place, lay on average 0.60 eV higher in r²SCAN than in the RPA with G₀W₀'s edge, and 0.42 higher in HSE06 (20 and 14% of G₀W₀'s gap). DD-PBE0's and HISS's differed from the RPA's by 2 and 4% of it (root mean squares).", "lab_check": "No energy or level of this defect in an amorphous film was compared with a measurement, so those and their trends with composition are unchecked. In crystals, the enthalpies of making Zn₃N₂, GaN and InN from their metals' oxides and N₂, with O₂ given off, were compared with measured ones, at 298 K and with r²SCAN's harmonic modes. HSE06's were 8% too low (0.39 eV for each N; a root mean square), which misses our bar of 0.2 eV, DD-PBE0's 8%, r²SCAN's 6% and HISS's 3%. HSE06's changes between metals were off by 22% of the measured changes, within our bar of 50%. In crystalline ZnO, the (0/−1) level's depth under the conduction edge was compared with a measured optical threshold. HSE06's was 45% too shallow (0.95 eV), which misses our bar of 0.3 eV, r²SCAN's 72%, DD-PBE0's 30% and HISS's 27%, though a threshold can overstate a level's depth. There HSE06 puts most of the neutral form's hole on N, as is observed. The level's change between oxides is unchecked. HSE06's gap of amorphous InGaZnO₄ is 21% under measured ones, and DD-PBE0's and HISS's are 8 to 9% over.", "cell": {"atoms": "Ga60 Zn12 O102", "side_Å": 12.78, "film's_density_g/cm³": 5.2}, "site": "cell 4, site 130 (Ga3), an O that was chosen at random, apart from its cell's others", "that_O_in_the_perfect_film": {"its_metals_(and_how_many_O_each_has)": "Ga at 1.81 Å (4 O), Ga at 1.87 Å (5 O), Ga at 1.96 Å (5 O)", "Bader_charge_e": -1.33, "electron's_potential_energy_over_the_mean_at_O_eV": -0.01, "atoms_within_3.5_Å_of_it_xyz": "O 0.00 0.00 0.00; Ga 0.72 -1.15 1.19; Ga -1.13 1.40 0.50; Ga -0.14 0.00 -1.95; O -1.58 1.17 -1.47; O 1.65 -0.77 -1.96; O 0.21 2.46 1.38; O 1.85 -0.14 2.25; O 1.58 -2.53 0.33; O -0.58 -2.28 1.91; O -2.31 0.91 1.92; O -1.11 -1.40 -2.69; Ga 1.42 1.67 2.63; Ga 2.97 0.56 -1.68"}, "cell's_gap_eV": {"r²SCAN": 2.16, "HSE06": 3.33, "DD-PBE0": 4.65, "HISS": 4.38, "HSE06, relaxed": 3.34}, "calculated_static_permittivity_in_the_correction": 11.0, "charges": [{"charge": "+1", "starting_structures": "33", "it_is": "N bonded to an O", "bonds": ["O–N at 1.484 Å"], "its_anions": [{"atom": "O", "its_metals_(and_how_many_O_each_has)": "Ga at 2.04 Å (5 O), Zn at 2.27 Å (5 O)", "Bader_charge_e": -0.83}, {"atom": "N", "its_metals_(and_how_many_O_each_has)": "Ga at 1.89 Å (3 O), Ga at 1.94 Å (3 O), Ga at 2.04 Å (3 O)", "Bader_charge_e": -0.95}], "from_the_chosen_site_Å": 1.46, "film's_change": {"furthest_move": "O by 1.85 Å", "move_over_0.5_Å": "2 O and 1 Zn", "bonds_broken": "1 Ga–O and 1 Zn–O", "bonds_made": "2 Ga–O and 3 Zn–O"}, "atoms_within_3.5_Å_xyz": "O -0.71 -0.19 -0.11; N 0.71 0.19 0.11; Ga 0.26 1.68 1.17; Ga 1.46 0.03 -1.68; Ga 1.84 -0.94 1.37; Ga -2.14 1.10 -0.79; O 0.30 -1.19 -2.43; Zn -1.35 -1.78 -1.60; O -1.05 2.57 0.22; O -0.95 1.47 2.53; O 0.65 -2.06 2.26; O -2.75 -0.40 -1.74; O 3.12 -0.54 -1.12; O -3.20 0.92 0.74; O -2.35 -2.53 0.16", "its_own_atoms'_wavenumbers_cm⁻¹": [834, 718, 561, 393, 336, 278], "formation_energy_eV": {"r²SCAN": 6.15, "HSE06": 6.39, "DD-PBE0": 7.04, "HISS": 7.16, "HSE06, relaxed": 6.39}, "of_which_the_images'_correction_in_r²SCAN_eV": 0.14, "to_add_for_a_free_energy_eV": {"against": "1 bar of N₂ and 0.2 bar of O₂", "100 °C": -0.06}}, {"charge": "0", "starting_structures": "7, of which 1 shared their charge with a band, or had no bond to hold it", "its_anions": [{"atom": "N", "its_metals_(and_how_many_O_each_has)": "Ga at 1.86 Å (3 O), Ga at 1.90 Å (4 O), Ga at 1.98 Å (4 O)", "Bader_charge_e": -1.18, "spin": 0.76}], "atoms_with_at_least_0.1_of_the_hole's_spin": [{"atom": "N", "its_metals_(and_how_many_O_each_has)": "Ga at 1.86 Å (3 O), Ga at 1.90 Å (4 O), Ga at 1.98 Å (4 O)", "Bader_charge_e": -1.18, "spin": 0.76, "is_the_defect's_own_atom": true}], "from_the_chosen_site_Å": 0.07, "film's_change": {"furthest_move": "O by 0.11 Å"}, "atoms_within_3.5_Å_xyz": "N 0.00 0.00 0.00; Ga 0.69 -1.22 1.24; Ga -1.17 1.40 0.55; Ga -0.17 -0.01 -1.97; O -1.67 1.09 -1.45; O 1.65 -0.83 -2.04; O 0.19 2.45 1.43; O 1.82 -0.20 2.28; O 1.57 -2.58 0.35; O -0.61 -2.35 1.94; O -2.36 0.88 1.96; O -1.14 -1.43 -2.68; Ga 1.39 1.62 2.67; Ga 2.95 0.50 -1.67; Zn 1.37 3.16 -0.18; O 2.19 2.14 -1.64", "formation_energy_eV": {"r²SCAN": 4.67, "HSE06": 4.75, "DD-PBE0": 4.76, "HISS": 4.83, "HSE06, relaxed": 4.75}}, {"charge": "−1", "starting_structures": "25", "it_is": "a nitride ion", "its_anions": [{"atom": "N", "its_metals_(and_how_many_O_each_has)": "Ga at 1.80 Å (3 O), Ga at 1.83 Å (3 O), Ga at 1.87 Å (4 O)", "Bader_charge_e": -1.64}], "from_the_chosen_site_Å": 0.29, "film's_change": {"furthest_move": "O by 1.07 Å", "move_over_0.5_Å": "2 O", "bonds_broken": "1 Ga–O", "bonds_made": "1 Ga–O"}, "atoms_within_3.5_Å_xyz": "N 0.00 0.00 0.00; Ga -0.84 1.32 0.89; Ga 0.84 -1.13 1.16; Ga 0.08 -0.06 -1.87; O 1.92 -0.88 -1.84; O -1.34 1.11 -2.38; O 0.42 2.47 1.67; O 1.94 -0.19 2.39; O -0.81 -1.58 -2.54; O -0.34 -2.33 2.05; O -2.12 2.38 0.02; O 1.81 -2.59 0.49; O -2.11 1.13 2.23; Ga -2.98 0.87 -1.49; Zn 1.66 3.06 -0.05", "its_own_atoms'_wavenumbers_cm⁻¹": [809, 773, 214], "highest_filled_Kohn–Sham_level,_where_it's_over_the_valence_edge_and_lies_at_the_defect,_from_the_conduction_edge_eV": {"r²SCAN": -1.39, "HSE06": -2.37, "DD-PBE0": -3.61, "HISS": -3.24, "HSE06, relaxed": -2.37}, "formation_energy_eV": {"r²SCAN": 3.31, "HSE06": 3.1, "DD-PBE0": 2.62, "HISS": 2.91, "HSE06, relaxed": 3.08}, "of_which_the_images'_correction_in_r²SCAN_eV": 0.12, "to_add_for_a_free_energy_eV": {"against": "1 bar of N₂ and 0.2 bar of O₂", "100 °C": -0.06}}], "between_the_charges'_forms_in_r²SCAN_Å": {"+1 and 0": 1.5, "+1 and −1": 1.2, "0 and −1": 0.3}, "levels_from_the_conduction_edge_eV": {"(+1/−1)": {"r²SCAN": -1.42, "HSE06": -1.64, "DD-PBE0": -2.21, "HISS": -2.13, "HSE06, relaxed": -1.66}, "(+1/0)": {"r²SCAN": -1.49, "HSE06": -1.63, "DD-PBE0": -2.28, "HISS": -2.33, "HSE06, relaxed": -1.65}, "(0/−1)": {"r²SCAN": -1.36, "HSE06": -1.65, "DD-PBE0": -2.14, "HISS": -1.92, "HSE06, relaxed": -1.67}}, "those_levels_over_the_valence_edge_eV": {"(+1/−1)": {"r²SCAN": 0.74, "HSE06": 1.68, "DD-PBE0": 2.44, "HISS": 2.26, "HSE06, relaxed": 1.68}, "(+1/0)": {"r²SCAN": 0.67, "HSE06": 1.69, "DD-PBE0": 2.36, "HISS": 2.06, "HSE06, relaxed": 1.7}, "(0/−1)": {"r²SCAN": 0.81, "HSE06": 1.68, "DD-PBE0": 2.51, "HISS": 2.46, "HSE06, relaxed": 1.67}}, "correlation_energy_U,_the_second_electron's_level_less_the_first's_eV": {"r²SCAN": 0.13, "HSE06": -0.02, "DD-PBE0": 0.15, "HISS": 0.4, "HSE06, relaxed": -0.02}, "stablest_of_these_charges_at_the_conduction_edge,_before_any_hop": {"r²SCAN": "−1", "HSE06": "−1", "DD-PBE0": "−1", "HISS": "−1", "HSE06, relaxed": "−1"}, "those_methods_agree_on_it": true, "formation_energy_of_this_site's_bare_vacancy,_before_any_settling_elsewhere,_by_charge_eV": {"+2": {"r²SCAN": 4.74, "HSE06": 5.1, "DD-PBE0": 6.28, "HISS": 6.29, "HSE06, relaxed": 5.14}, "0": {"r²SCAN": 3.57, "HSE06": 3.4, "DD-PBE0": 3.52, "HISS": 3.78, "HSE06, relaxed": 3.4}}, "energy_of_filling_it_from_½N₂,_with_electrons_at_the_conduction_edge_eV": {"from charge 0 to −1": {"r²SCAN": -0.26, "HSE06": -0.3, "DD-PBE0": -0.9, "HISS": -0.87, "HSE06, relaxed": -0.32}, "from charge +2 to −1": {"r²SCAN": -1.43, "HSE06": -2.0, "DD-PBE0": -3.66, "HISS": -3.38, "HSE06, relaxed": -2.06}}, "note_on_the_runs": "A run of rough relaxations has up to four, with the time of all and the steps of the longest.", "run_times": ["rough r²SCAN relaxations of a search, in our DFT code, 26 runs (174 atoms): 92 to 1,624 s each on 4 vCPUs (AMD EPYC, Intel Xeon).", "relaxations with a learned potential, and not DFT, 2 runs (174 atoms): 6 to 8 s each on one shared H100.", "r²SCAN relaxation and single point, in our DFT code, 3 runs (174 atoms): 376 to 541 s each on 8 vCPUs (Intel Xeon).", "single points in HSE06, DD-PBE0, HISS, with the search for lower states, in our DFT code, 3 runs (174 atoms): 39 to 87 s each on one H100.", "HSE06 relaxation and single point, in our DFT code, 3 runs (174 atoms): 27 to 40 s each on one H100.", "r²SCAN force constants by finite differences, in our DFT code, 3 runs (174 atoms): 324 to 368 s each on 8 vCPUs (AMD EPYC, AMD EPYC 9755).", "the molecule N₂ in each method, with its modes, in our DFT code (2 atoms): 217 s on 8 vCPUs (AMD EPYC).", "the molecule O₂ in each method, in our DFT code (2 atoms): 44 s on one H200.", "rough r²SCAN relaxations of a search, in our DFT code (174 atoms): 8 s on one H200.", "r²SCAN relaxation and single point, in our DFT code (174 atoms): 11 s on one H200.", "single points in HSE06, DD-PBE0, HISS, with the search for lower states, in our DFT code (174 atoms): 35 s on one H200.", "HSE06 relaxation and single point, in our DFT code (174 atoms): 18 s on one H200.", "single points in r²SCAN, HSE06, DD-PBE0, HISS, with the search for lower states, in our DFT code (174 atoms): 113 s on one H200.", "single points in HSE06, with the search for lower states, in our DFT code (174 atoms): 34 s on one H200."]}